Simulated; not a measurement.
{"formula": "La3Rh2Cu4", "space_group": "C2/m", "property": "Bader charges", "method": {"name": "r²SCAN, with Bader's analysis of the density", "program": "our DFT code", "known_error": "In our tests on over 100 crystals, our DFT code's and VASP's mean charges of an element differed by 0.01 e in the median, and by about 0.3 e at most, in perchlorates, where our DFT code's match a calculation with all the electrons."}, "notes": ["A Bader charge is not an oxidation state: in a salt it's usually smaller, and in an alloy it also counts how the atoms share the space.", "Our own script averages the atoms' charges, and gives any maximum of the density on a bond between two like atoms of a non-metal or metalloid to those atoms.", "Electrons between the atoms, as in an electride, count as an atom's unless the density has a maximum there."], "values": {"mean_charges_e": {"La": 1.48, "Rh": -1.2, "Cu": -0.51}, "mean_basin_volumes_Å3": {"La": 21.9, "Rh": 24.3, "Cu": 18.2}}, "structure": {"cell": {"a": 11.045, "b": 4.2, "c": 8.455, "beta": 107.48}, "sites": [["La", "2a", 0, 0, 0], ["La", "4i", 0.3229, 0, 0.3446], ["Rh", "4i", 0.388, 0, 0.7297], ["Cu", "4i", 0.0413, 0, 0.383], ["Cu", "4i", 0.2748, 0, 0.9469]], "relaxed_in": "r²SCAN", "starting_structure": "a calculated one from the Alexandria database"}, "ground_state": {"method": "r²SCAN", "program": "our DFT code", "energy_above_hull_meV_per_atom": 52, "magnetic_order": "none"}, "run_times": {"this_property": ["Our DFT code, r²SCAN single point with Bader charges (9 atoms, 480 k-points): 21 s on 16 vCPUs (Intel Xeon)."]}}